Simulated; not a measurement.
{"formula": "YIr2", "space_group": "Fd-3m", "property": "relaxed structure and ground state", "method": {"name": "rev-vdW-DF2", "program": "VASP 6.6.1", "in_general": "The crystal is relaxed with density functional theory in VASP, a plane-wave PAW code, using rev-vdW-DF2, a nonlocal van der Waals functional, with spin. DFT starts from a learned potential's guess (PET-MAD or PET-OMat) where that lies near the starting structure, and from the starting structure too where the guess goes far. A few collinear magnetic orders are tried wherever a moment survives, and the relaxation keeps the starting symmetry unless such an order lowers it. All this is at 0 K, for perfectly ordered crystals, without zero-point energy, spin–orbit coupling or a Hubbard U. VASP gives the energies, forces and stresses, and our own optimiser moves the atoms and the cell, with the stress corrected for the finite cutoff."}, "structure": {"origin_choice": 2, "cell": {"a": 7.542}, "sites": [["Y", "8a", 0.125, 0.125, 0.125], ["Ir", "16d", 0.5, 0.5, 0.5]], "relaxed_in": "rev-vdW-DF2", "starting_structure": "a measured one from the Crystallography Open Database", "before_relaxation": {"space_group": "Fd-3m", "origin_choice": 2, "cell": {"a": 7.5}, "sites": [["Y", "8a", 0.125, 0.125, 0.125], ["Ir", "16d", 0.5, 0.5, 0.5]]}}, "values": {"volume_Å3_per_atom": 17.87, "density_g_per_cm3": 14.66, "formation_energy_eV_per_atom": -0.822, "band_gap_eV": 0.0, "magnetic_order": "none"}, "measured": ["Measured at an unlisted temperature: a = 7.500 Å (Compton and Matthias, Acta Crystallographica 12, 651, 1959; COD 2310885). The relaxed volume is 1.7% larger."], "notes_on_the_results": {"notes": ["Relaxed YIr₂: space group Fd-3m, 6 atoms in the primitive cell, 17.87 Å³ per atom, 14.66 g/cm³", "Neighbours: Y has 12 Ir at 3.13 Å and 4 Y at 3.27 Å. Ir has 6 Ir at 2.67 Å and 6 Y at 3.13 Å [icosahedron].", "Formation energy: −0.822 eV per atom, from hcp Y (space group P6_3/mmc) and fcc Ir (space group Fm-3m).", "Magnetism: no moments. No lower state came from starting with parallel or opposed spins.", "Band gap (rev-vdW-DF2): none, so it is a metal. The density of states at the Fermi level, averaged over about 0.1 eV, is 0.53 per eV per atom."]}, "run_times": {"this_calculation": ["VASP, rev-vdW-DF2 single point, 9 runs (6 atoms): from 23 s (6×6×6 k-mesh, light settings) to 82 s (6×6×6 k-mesh, spin-polarised, light settings) on 16 vCPUs, summing to 7.1 min.", "The learned potential PET-OMat, finite-difference Hessian to precondition DFT's relaxation (6 atoms): 13 s on 4 vCPUs (AMD EPYC).", "VASP, rev-vdW-DF2 relaxation (6 atoms, 6×6×6 k-mesh, 4 steps): 65 s on 16 vCPUs (AMD EPYC).", "VASP, rev-vdW-DF2 single point with band energies (6 atoms, 432 k-points, bands at 45 k-points): 65 s on 16 vCPUs (AMD EPYC).", "Together these used 2.5 vCPU-hours."]}}